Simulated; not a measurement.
{"property": "migration barrier of a dopant or an impurity", "host": "Al2O3", "host_structure": "corundum", "guest": "Sn", "defect": "interstitial Sn", "charge": 0, "unpaired_electrons": 0, "choice_of_charge": "A rough first look in r²SCAN tried the charges +4, +2 and 0. This one was taken as the lowest of those over part of the gap. It needn't be the stable one at a given Fermi level.", "definition": "The highest point of the lowest path that was found on which the guest can travel without end in at least one direction, counted from the defect's lowest form (a form is a relaxed local minimum), at a fixed charge and spin. As for diffusion in equilibrium, the path needn't pass through that form, though a guest that starts there has to get out of it first. The guest may take a host atom's site while that atom stays beside it (within 3.3 Å for the lowest form, unless the path has a lower one, and about 4.7 Å on the way, or 0.3 Å more in the larger cell). It leaves out the energy to form the defect, and any trapping at others.", "method": "Plane-wave PAW DFT in our DFT code, on the host's r²SCAN lattice, with the supercell fixed and all atoms free. Forms were relaxed from many starts and joined by climbing-image elastic bands, in r²SCAN at 420 eV, in 80 sites with one mean-value k-point. The search then went on from its low forms and hops in 270 sites with the Γ point. In all it took 126 relaxations and 100 bands in r²SCAN. r²SCAN's barrier is from single points on the deciding structures, at 520 eV with one mean-value k-point. HSE06's adds to each of those the change from r²SCAN to HSE06 in the 80-site cell, where both relaxed the forms and the bands. HSE06 had no search of its own. The barrier has no spin polarisation. Single points at 420 eV, with the searches' k-points, then tested the lowest form and the highest saddle against r²SCAN's triplet and, if that lay under 2.5 eV above, against a start with opposite spins. Warnings about magnetism can come from those. There is no zero-point, thermal, spin–orbit or added dispersion term.", "known_errors": "Against measured barriers of interstitials, r²SCAN missed 13 in covalent semiconductors, mostly silicon, by 0.11 eV on average (at worst 0.75 too low); 5 of H, Li and He in TiO₂, SnO₂ and In₂O₃ by 0.42 eV on average (at worst 1.15 too low); and 10 loosely measured ones, most in nitrides, by 0.43 eV on average (at worst 1.15 too low). HSE06 did about as well. None was of a halogen or in HfO₂, ZrO₂ or Al₂O₃, and a measured barrier can include trapping or be along a harder direction. The search can miss a lower form or path. A second one, with other random starts and twice the effort, moved 3 of 97 barriers by over 0.1 eV. VASP, on the same structures, came within 0.02 eV of 18 r²SCAN barriers of closed-shell defects in hosts with a gap, on average, and 0.11 at worst.", "doubts": ["Some of these results are doubtful; see the notes after them."], "migration_barrier_eV": {"r2SCAN": 2.19, "HSE06": 2.19}, "r2SCAN_barrier_is_for_travel": "in all three dimensions", "directions": {"about": "These are r²SCAN's as relaxed, and those by extent count from form A. Directions and planes are in the conventional cell, and stand for their equivalents, which together may span more dimensions than one path does. All but the lowest had a lighter search, and so are upper bounds.", "r2SCAN_barriers_by_extent_of_travel_eV": {"in all three dimensions": 2.2}}, "path": {"about": "Structures and energies here are r²SCAN's as relaxed, before the final single points, and energies count from form A. A letter stands for all of a form's copies by symmetry, and a hop may be taken either way. Up to five of the lowest forms are listed, with those on the path. Other atoms than those named may lie well off their sites.", "forms": {"A": {"r2SCAN_energy_eV": 0.0, "is": "Sn between the sites. Nearest to the guest are 3 O at 2.07 Å and 2 Al at 2.36 Å."}, "B": {"r2SCAN_energy_eV": 0.51, "is": "Sn between the sites. Nearest to the guest are 6 O at 2.29 to 2.34 Å and 2 Al at 2.32 to 2.33 Å."}, "C": {"r2SCAN_energy_eV": 0.74, "is": "Sn between the sites, with a displaced Al atom 2.5 Å from it. Nearest to the guest are 3 O at 2.04 to 2.18 Å and 2 Al at 2.39 to 2.45 Å."}, "D": {"r2SCAN_energy_eV": 1.1, "is": "Sn between the sites, with a displaced Al atom 2.5 Å from it. Nearest to the guest are 3 O at 2.10 Å, 3 O at 2.51 Å and 1 Al at 2.53 Å."}, "E": {"r2SCAN_energy_eV": 1.38, "is": "Sn on a site of Al, with a displaced Al atom 3.1 Å from it. Nearest to the guest are 6 O at 2.12 to 2.44 Å."}, "F": {"r2SCAN_energy_eV": 1.6, "is": "Sn between the sites. Nearest to the guest are 3 O at 2.07 to 2.20 Å, 2 Al at 2.33 to 2.35 Å and 1 O at 2.54 Å."}, "G": {"r2SCAN_energy_eV": 1.94, "is": "Sn 1.0 Å from a site of Al, with a displaced Al atom 2.4 Å from it. Nearest to the guest are 3 O at 2.08 to 2.23 Å, 3 Al at 2.36 to 2.55 Å and 1 O at 2.47 Å."}}, "hops": [{"hop": 1, "between": ["A", "G"], "largest_moves": "Sn by 1.1 Å and O by 0.9 Å", "r2SCAN_energies_along_it_eV": [0.0, 0.07, 0.46, 1.25, 1.85, 1.94]}, {"hop": 2, "between": ["G", "F"], "largest_moves": "Al by 1.4 Å and Sn by 0.9 Å", "r2SCAN_energies_along_it_eV": [1.94, 1.96, 2.2, 2.01, 1.66, 1.6], "is_the_highest": true}, {"hop": 3, "between": ["B", "F"], "largest_moves": "Sn by 1.1 Å and O by 0.9 Å", "r2SCAN_energies_along_it_eV": [0.51, 0.66, 1.42, 1.84, 1.67, 1.6]}], "a_sequence_of_hops_that_repeats": [1, 2, 3, 3, 2, 1], "at_the_highest_saddle": "Nearest to the guest are 3 O at 2.06 to 2.24 Å, 2 Al at 2.37 to 2.43 Å and 1 O at 2.46 Å."}, "r2SCAN_as_relaxed_by_sites_in_the_supercell_eV": {"80": 2.0, "270": 2.19, "80, for the larger cell's form and saddle": 2.0}, "structures": {"about": "The cells are the host's r²SCAN ones. The atoms are those within 4.5 Å of the guest, in Å from it, as r²SCAN relaxed them. The saddle needn't lie beside the lowest form.", "space_group": "R-3c (167)", "conventional_cell_ang": [[4.759, 0.0, 0.0], [-2.379, 4.121, 0.0], [0.0, 0.0, 12.995]], "supercell_ang": [[-7.138, -12.364, 0.0], [-7.138, 12.364, 0.0], [0.0, -8.242, -12.995]], "lowest_form": ["Sn 0.00 0.00 0.00", "O -1.03 -1.79 0.00", "O 2.07 0.00 0.00", "O -1.03 1.79 0.00", "Al 0.00 0.00 2.36", "Al 0.00 0.00 -2.36", "O 0.79 -1.62 -2.34", "O 1.00 1.49 -2.34", "O -1.79 0.12 -2.34", "O -1.79 -0.12 2.35", "O 0.79 1.61 2.35", "O 1.00 -1.49 2.35", "Al 2.50 1.41 -0.88", "Al -2.47 1.46 -0.88", "Al -0.03 -2.87 -0.88", "Al -0.03 2.87 0.89", "Al -2.47 -1.46 0.89", "Al 2.50 -1.41 0.89", "O 1.65 2.85 0.00", "O -3.29 0.00 0.00", "O 1.65 -2.85 0.00", "O -1.71 2.69 -2.27", "O -1.47 -2.83 -2.27", "O 3.18 0.13 -2.27", "O 3.18 -0.14 2.27", "O -1.47 2.82 2.27", "O -1.71 -2.69 2.27", "Al -0.03 2.83 -3.04", "Al 2.46 -1.39 -3.04", "Al -2.44 -1.44 -3.04", "Al -2.44 1.44 3.04", "Al 2.46 1.39 3.04", "Al -0.03 -2.83 3.04", "O 4.16 1.30 -0.03", "O -0.95 4.25 0.04", "O -3.21 2.95 -0.03", "O -3.21 -2.95 0.04", "O 4.16 -1.30 0.04", "O -0.95 -4.25 -0.03"], "highest_saddle": ["Sn 0.00 0.00 0.00", "O 1.10 -0.92 1.48", "O -1.07 1.10 -1.39", "O -0.18 -2.00 -0.97", "Al -1.83 -0.58 1.39", "Al 1.50 0.68 -1.79", "O 0.35 2.05 1.32", "Al 1.47 -2.19 0.00", "Al -1.18 -0.64 -2.29", "Al -1.33 2.31 -0.14", "O 2.44 -0.84 -0.91", "Al 1.43 0.68 2.26", "O -2.14 1.14 1.36", "O -2.65 -0.76 -0.98", "O 0.57 -0.55 -3.07", "O 2.10 2.23 -0.91", "O -2.12 -2.28 1.30", "O 3.02 0.80 1.31", "O -0.16 0.67 3.42", "Al -1.12 2.11 2.62", "O -0.16 3.52 -0.86", "O 0.63 -3.37 1.30", "Al 1.30 3.42 0.44", "Al 1.40 -2.12 2.71", "O 0.65 1.97 -3.10", "Al 3.74 -0.73 0.45", "O -2.99 2.31 -0.83", "O 2.96 -2.21 1.24", "Al -3.45 0.71 -1.73", "O -2.12 0.60 -3.27", "Al -1.03 -3.42 -1.72", "Al -3.46 -2.11 -0.14", "O -0.33 -2.18 3.43", "O -1.86 3.46 1.27", "O -1.81 -2.19 -3.07", "O -2.58 -0.62 3.23", "O 2.09 -0.58 3.60", "Al -1.02 -3.49 2.13", "O 2.83 0.66 -3.06", "Al 3.71 2.05 -0.02", "O 2.09 -3.62 -0.89", "Al 1.31 3.44 -2.21", "O -4.11 -0.75 1.30", "Al -3.67 0.87 2.22", "Al 3.77 -0.75 -2.20", "Al -1.09 2.03 -3.82", "O 2.06 1.95 3.49", "Al -1.04 -0.70 4.32"]}, "notes_on_the_results": {"doubts": ["In r²SCAN a form with the displaced host atom further from the guest, or the host further rearranged, lies up to 0.4 eV below the lowest compact form. It isn't the zero here, so the barrier may be too low by that much, or the defect may break up before it travels."]}, "warnings_in_any_run_including_those_set_aside": {"cutoff_below_recommended": "The cutoff of 420 eV is below the recommended 500 eV.", "neb_end_point": "The first end point is at least 0.131 eV higher than another geometry on the same side of the energy maximum, so the barrier from this end point is underestimated.", "barrier_in_doubt": "The path is highest at an end point, so it has no barrier, to the accuracy of force_tolerance."}, "run_times": ["a first look at one charge, with several r²SCAN relaxations side by side, in our DFT code (81 atoms): 116 s on 16 vCPUs (AMD EPYC).", "a stretch of the search, which is many r²SCAN relaxations and elastic bands, in our DFT code, 4 runs (81 to 271 atoms): 1,666 to 6,363 s each on 16 vCPUs (AMD EPYC).", "r²SCAN single point, in our DFT code, 2 runs (81 atoms): 12 to 18 s each on 16 vCPUs (AMD EPYC).", "r²SCAN single point, at the higher cutoff and on the finer mesh, in our DFT code, 3 runs (271 atoms): 40 to 54 s each on 16 vCPUs (AMD EPYC).", "relaxations in r²SCAN and then in HSE06, in our DFT code (81 atoms): 49 s on 16 vCPUs (AMD EPYC).", "elastic bands in r²SCAN and then in HSE06, with their ends' relaxations, in our DFT code, 2 runs (81 atoms): 271 to 435 s each on 16 vCPUs (AMD EPYC).", "HSE06 single point, in our DFT code (81 atoms): 30 s on 16 vCPUs (AMD EPYC).", "r²SCAN single points that test a closed shell against spin-polarised states, in our DFT code, 3 runs (81 to 271 atoms): 22 to 82 s each on 16 vCPUs (AMD EPYC)."]}